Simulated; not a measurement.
{"formula": "Pd2VO6", "space_group": "P4_2/mnm", "property": "magnetic ground state among collinear orders", "method": {"name": "r²SCAN", "program": "dft", "known_error": "On insulators without a U in our tests, it told rightly whether a magnet has a net moment or is an antiferromagnet in 124 of 135, missed measured ordered moments by 0.4 μB on average, and gave an order to 9 of 22 that really have none. Its competing phases and elements may have used any of our builds. Put on one zero, their energies agreed within 0.13 meV per atom in nine of ten, but about one magnetic run in fifty ended in another state."}, "notes": ["The moments are spins alone, and a site's is that within a sphere whose radius is about 0.4 of its atom's shortest bond.", "A label such as O2 counts that element's sites, in the structure's order."], "caution": "Some of these results are doubtful; see the notes after them.", "values": {"magnetic_order": "antiferromagnetic", "kind_of_order_is_decided_in_this_method": true, "net_moment_μB_per_formula_unit": 0.0, "site_moments_μB": {"V": [0.57, -0.57], "O2": [0.04, -0.04]}, "list_of_orders": [{"order": "the ground state's order (spins opposed in half of the V–V pairs at 4.53 Å and half at 5.57 Å)", "energy_meV_per_magnetic_atom": -21}, {"order": "parallel spins", "energy_meV_per_magnetic_atom": 0}, {"order": "spins opposed in none of the V–V pairs at 4.53 Å and all at 5.57 Å", "energy_meV_per_magnetic_atom": 0.0}, {"order": "spins opposed in none of the V–V pairs at 4.53 Å and half at 5.57 Å", "energy_meV_per_magnetic_atom": 1.0}, {"order": "spins opposed in all of the V–V pairs at 4.53 Å and half at 5.57 Å", "energy_meV_per_magnetic_atom": 4.4}]}, "structure": {"cell": {"a": 4.522, "c": 9.105}, "sites": [["Pd", "4e", 0, 0, 0.3327], ["V", "2a", 0, 0, 0], ["O", "4f", 0.2994, 0.2994, 0], ["O", "8j", 0.3108, 0.3108, 0.3409]], "relaxed_in": "r²SCAN", "starting_structure": "a calculated one from the Alexandria database"}, "ground_state": {"method": "r²SCAN", "program": "dft", "energy_above_hull_meV_per_atom": 48}, "notes_on_the_results": {"notes": ["By their coarse meshes of k-points, the list's energies can be several meV off.", "Spins are opposed in half of the V–V pairs at 4.52 Å and in half at 5.56 Å. The spins form (100) layers 2.3 Å apart, two up and two down.", "This is the lowest state found from 12 collinear starts. The list's distances and energies, per V, are from rougher runs with fewer k-points, on the structure relaxed from parallel spins. With the two compared states relaxed and with the full k-points, this state lies 22 meV per V below parallel spins. The list leaves out the state without moments, which lies at +78.", "Without a U, the gap in r²SCAN of a compound with moments on an open d shell can be several times too narrow."]}}